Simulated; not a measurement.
{"formula": "RbTlS", "space_group": "P3m1", "property": "relaxed structure and formation energy", "method": {"name": "r²SCAN+rVV10", "program": "our DFT code", "known_error": "On compounds with a large volume per atom in our tests, it missed measured formation enthalpies by 0.06 eV per atom and volumes by 1.7% on average. Its competing phases and elements may have used any of our builds. Put on one zero, their energies agreed within 0.13 meV per atom in nine of ten, but about one magnetic run in fifty ended in another state."}, "notes": ["A learned potential took the relaxation's first steps, and DFT finished it. No distortion of lower symmetry was looked for, except any that an order of spins or orbitals brings, so the crystal may be unstable against one.", "The values with spin–orbit coupling rest on a further run, with no atom moved. All the others leave it out. In our tests on six compounds, our DFT code and VASP differed by 0.01 eV per atom on average in the coupling's effect on the formation energy.", "The hull is built from a list of measured and predicted phases of these elements, in the same method. Most of those were relaxed by a learned potential and then loosely by DFT, which in a few left the potential's cell as it was.", "Without spin–orbit coupling, which lowers free atoms of Tl, Pb, Bi and Po, the cohesive energy is too high.", "The formation energy is relative to bcc Rb, hcp Tl and orthorhombic S₈.", "The gap in r²SCAN+rVV10 is typically 20 to 30% too narrow, by our tests."], "structure": {"cell": {"a": 4.273, "c": 6.312}, "sites": [["Rb", "1a", 0, 0, 0], ["Tl", "1b", "1/3", "2/3", 0.4557], ["S", "1c", "2/3", "1/3", 0.6819]], "relaxed_in": "r²SCAN+rVV10", "before_relaxation": {"source": "a calculated one, made by putting other elements into a structure from the Materials Project or the Crystallography Open Database and relaxing it with the learned potential PET-OMat", "space_group": "P3m1", "cell": {"a": 4.422, "c": 6.422}, "sites": [["Rb", "1a", 0, 0, 0], ["Tl", "1b", "1/3", "2/3", 0.4773], ["S", "1c", "2/3", "1/3", 0.6986]]}}, "values": {"formation_energy_eV_per_atom": -0.84, "energy_above_hull_meV_per_atom": 45, "cohesive_energy_eV_per_atom": 2.93, "band_gap_eV": 1.84, "gap_is_direct": false, "least_direct_gap_eV": 1.88, "density_g_per_cm3": 5.36, "volume_Å3_per_atom": 33.27, "magnetic_order": "none", "formation_energy_with_spin_orbit_eV_per_atom": -0.816, "band_gap_with_spin_orbit_eV": 1.75, "least_direct_gap_with_spin_orbit_eV": 1.81, "dimensions_of_bonding": 3, "is_polar": true, "nearest_neighbours_Å": {"Tl–S": 2.85, "Rb–S": 3.18}, "neighbours": {"Rb": "3 S at 3.18 Å [RbS₃, with angles of 84°]", "Tl": "3 S at 2.85 Å [TlS₃ trigonal pyramid]", "S": "3 Tl at 2.85 Å and 3 Rb at 3.18 Å [STl₃Rb₃ octahedron, angles 84 to 97°]"}, "shortest_distances_of_other_pairs_Å": {"Rb–Tl": 3.79}, "lowest_mixture_of_other_formulas": [{"formula": "Rb9Tl2S7", "space_group": "P2_1", "share_of_atoms": 0.667, "formation_energy_eV_per_atom": -1.12, "structure_is_by_analogy": true}, {"formula": "Tl2S", "space_group": "P3", "share_of_atoms": 0.222, "formation_energy_eV_per_atom": -0.418, "structure_is_from": "the Materials Project"}, {"formula": "Tl", "share_of_atoms": 0.111}], "energy_above_that_mixture_meV_per_atom": 0}, "notes_on_the_results": {"notes": ["Through its 3 S, Tl shares corners with 6 Tl (Tl–S–Tl 97°). That count leaves out Rb.", "The strongest bonds, judged by their lengths, form a three-dimensional network only if contacts that aren't among the listed neighbours are counted too, of which the shortest is Rb–Tl at 3.79 Å.", "The crystal lies 45 meV per atom above another structure of this formula, one from OQMD in space group Pnma. That structure has a formation energy of −0.885 eV per atom and 32.4 Å³ per atom, and is listed with 12 atoms in its primitive cell. On its own mesh of k-points, that structure's gap is 2.0 eV in r²SCAN+rVV10.", "No moments survive from a start with parallel spins.", "The band gap is indirect, from a point near k = (0.1, 0, 0.49) to A. At their nearest, the two edges' k-points lie 0.17 Å⁻¹ apart. The least direct gap lies at A. Here k is in the reciprocal axes of the conventional cell."]}, "run_times": {"relaxation_and_ground_state": ["Our DFT code, r²SCAN+rVV10 single point, 3 runs (3 atoms): from 5 s (72 k-points) to 11 s (450 k-points) on 4 vCPUs, summing to 22 s.", "Our DFT code, r²SCAN+rVV10 relaxation (3 atoms, 108 k-points, 6 steps): 6 s on 4 vCPUs (Intel Xeon 6975P-C).", "Our DFT code, r²SCAN+rVV10 single point with band energies, 3 runs (3 atoms, 108 k-points): from 7 s (bands at 104 k-points) to 9 s (bands at 43 k-points) on 4 vCPUs (Intel Xeon), summing to 23 s.", "Our DFT code, r²SCAN+rVV10+SOC single point with band energies (3 atoms, 72 k-points, bands at 11 k-points): 4 s on 4 vCPUs (AMD EPYC).", "Together these used 3.7 vCPU-minutes."]}}